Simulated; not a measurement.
{"formula": "Ca2TbUO6", "space_group": "R3", "property": "band gap", "method": {"name": "HSE06, without phonons or spin–orbit coupling", "program": "our DFT code", "known_error": "We have no test on such magnets, and in our tests on four magnetic dioxides of actinides HSE06 missed the measured gap by 0.3 eV on average."}, "notes": ["HSE06's band edges were sought on its k-mesh, at points where the ground state's bands lie at or near their edges, and where its own levels pointed to a narrower gap. So a place that symmetry doesn't fix is usually taken from those bands, and is only rough.", "Real 4f levels can lie within the gap, and absorb light below it.", "Spin–orbit coupling, which is left out, splits a partly filled f shell, and may change this gap markedly.", "Coordinates of k are in the reciprocal axes of the conventional cell.", "The remaining notes are on the crystal's structure and ground state.", "Tb is calculated as trivalent, with its 4f electrons held in the core, so their moment and levels are left out. Its PAW file is pslibrary's, regenerated with an added f projector that was set by agreement with VASP.", "The ground state's moments on uranium are the spins alone, without the orbital moments that spin–orbit coupling brings. The real moments on uranium, and their order, may be quite different, or they may vanish.", "The ground state's band edges weren't searched for again with spin–orbit coupling, so its gap with that may be too wide. VASP's runs for spin–orbit coupling didn't start from the ground state's filling of the orbitals, and with a U they may have ended in others.", "The ground state's values with spin–orbit coupling are our DFT code's without it, plus the changes that VASP finds in r²SCAN+U, since our DFT code can't add it with our PAW files that hold 4f electrons in the core.", "r²SCAN+U can choose the wrong magnetic order, or give one to a crystal that really has none."], "caution": "The crystal's structure or ground state is in some doubt; see the notes after the results.", "values": {"band_gap_eV": 4.05, "gap_type": "direct", "valence_top_at": "near k = (0, 0, 1.15)", "conduction_bottom_at": "near k = (0, 0, 1.15)", "least_direct_gap_eV": 4.05, "band_gap_with_spin_orbit_eV": null, "sizes_of_the_largest_moments_within_atomic_spheres_μB": {"U": 0.89}}, "structure": {"cell": {"a": 5.837, "c": 15.015}, "sites": [["Ca", "3a", 0, 0, 0], ["Ca", "3a", 0, 0, 0.496], ["Tb", "3a", 0, 0, 0.2183], ["U", "3a", 0, 0, 0.7133], ["O", "9b", 0.0547, 0.3482, 0.7823], ["O", "9b", 0.0624, 0.6928, 0.2866]], "relaxed_in": "r²SCAN+U (U = 1 eV on uranium)", "starting_structure": "a calculated one from the Alexandria database"}, "ground_state": {"method": "r²SCAN+U", "program": "our DFT code", "energy_above_hull_meV_per_atom": 3, "band_gap_eV": 2.76, "band_gap_with_spin_orbit_eV": 2.41, "magnetic_order_without_4f_moments": "ferromagnetic", "kind_of_order_is_decided_in_this_method": false}, "notes_on_the_results": {"notes": ["Both edges belong to the majority spin.", "The valence bands are as high at the zone-boundary point k = (0.5, 0, 0.5), to within 0.01 eV.", "HSE06 with spin–orbit coupling isn't set up here for magnets. The change that the coupling makes in VASP's r²SCAN+U would leave a gap of 3.70 eV, but what it does to this partly filled shell there needn't hold in HSE06.", "The remaining notes are on the crystal's structure and ground state.", "Tb's filled 4f level can really lie above the anions' bands, and narrow the gap greatly. Tb₂O₃'s measured optical gap is 3.8 eV (quoted by Gillen et al., arXiv:1208.0503), while in our test HSE06 gave 5.1 with Tb's 4f shell frozen.", "The magnetic order is undecided, since the lowest states are too close to rank with confidence.", "The gap depends on the order: in r²SCAN+U and on the same k-points, another state, with opposed spins and no net moment, has a gap that is 0.09 eV wider."]}, "run_times": {"this_property": ["Our DFT code, HSE06 single point with band energies, 2 runs (10 atoms, 4×4×4 k-mesh, bands at 3 k-points, spin-polarised): 83 s to 2.2 min each on 16 vCPUs (Intel Xeon).", "Our DFT code, PBEsol+U single point, 2 runs (10 atoms, 16 k-points, spin-polarised): 4 to 13 s each on 4 vCPUs (Intel Xeon).", "Our DFT code, PBEsol+U search for the lowest filling of the orbitals (10 atoms, 16 k-points, spin-polarised, light settings): 26 s on 4 vCPUs (Intel Xeon).", "Together these used 60 vCPU-minutes."]}}